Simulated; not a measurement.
{"formula": "TmPO4", "space_group": "I4_1/amd", "property": "the optical frequencies, with the atoms that move in each", "method": {"name": "lattice dynamics at Γ, starting from the crystal as relaxed in optB86b-vdW", "program": "VASP 6.6.1", "run_in": "optB86b-vdW", "as_run": ["VASP calculated the vibrations at Γ from displacements in optB86b-vdW, for the relaxed crystal."], "in_general": "The harmonic frequencies at the zone centre of the primitive cell are calculated in the ground state's own method and magnetic order, for a metal or an insulator. They leave out the longitudinal shift, anharmonicity and the rest of the zone, so they can't show that a crystal is stable. Against 15 or more crystals' measurements, r²SCAN's and HSE06's highest frequency was typically 2 or 3% off, more if soft. Our DFT code gives the force constants, or VASP the forces on displaced atoms, from which our own scripts take them. The scripts impose the crystal's symmetry and the acoustic sum rule, and find the modes.", "caveats": ["Our PAW files hold the 4f electrons of Tm in the core, as those of a trivalent ion, so its 4f moments and levels are left out unless a method treats that shell by name."]}, "notes": ["VASP calculated the vibrations at Γ from displacements in optB86b-vdW, for the relaxed crystal."], "structure": {"origin_choice": 2, "cell": {"a": 6.821, "c": 5.978}, "sites": [["Tm", "4a", 0, 0.75, 0.125], ["P", "4b", 0, 0.25, 0.375], ["O", "16h", 0, 0.0729, 0.2122]], "relaxed_in": "optB86b-vdW", "starting_structure": "a measured one from the Crystallography Open Database"}, "values": {"lowest_optical_vibration_at_Γ_in_cm⁻¹": 108, "highest_vibration_at_Γ_without_the_longitudinal_shift_in_cm⁻¹": 1037}, "notes_on_the_results": {"notes": ["Optical vibrations at Γ in cm⁻¹, each with the element that has the largest share of its kinetic energy: 108 (100% O), 131 (×2, 77% Tm), 139 (95% Tm), 181 (×2, 77% O), 201 (×2, 50% O), 231 (100% O), 261 (55% O), 302 (×2, 71% O), 309 (100% O), 310 (66% O), 337 (×2, 96% O), 401 (100% O), 470 (100% O), 491 (×2, 71% O), 543 (100% O), 552 (×2, 78% O), 613 (65% O), 636 (70% O), 957 (100% O), 963 (×2, 59% O), 972 (100% O), 994 (×2, 60% O), 1034 (56% O), 1037 (61% O). In a polar crystal these are the transverse frequencies.", "Each element's frequency in cm⁻¹, if one of its atoms moved in every primitive cell, all in step, with the other atoms held, as a root mean square over sites and directions: Tm 152, P 713 and O 582. The root mean square of all the frequencies at Γ, with the three acoustic ones as zero, is 561 cm⁻¹."]}, "run_times": {"this_calculation": ["VASP, optB86b-vdW forces in one displaced cell for Γ phonons, 8 runs (12 atoms, 4×4×4 k-mesh): 43 s to 1.7 min each on 16 vCPUs, summing to 8.3 min."]}}